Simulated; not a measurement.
{"formula": "CuMnAsS4", "space_group": "Imma", "property": "electric field gradients and quadrupole couplings", "method": {"name": "r²SCAN", "program": "dft", "known_error": "In our tests on 74 crystals, none a known magnet or with a U, 83 quadrupole couplings lay typically 10% from the measured ones, but small ones can be far off, and in four salts with nearly degenerate d orbitals Fe's Mössbauer splittings were mostly 1.6 to 3 times too large."}, "notes": ["The gradients are for atoms at rest. Vzz is the tensor's principal value of largest size. A coupling is the size of eQVzz/h, for the isotope's tabulated quadrupole moment Q (Stone, IAEA, INDC(NDS)-0833, 2021). A site's number counts its element's sites in the structure's order.", "The gradients are those of the magnetic state, whose order, uneven filling of the orbitals or slight distortion can give a site a gradient or an asymmetry that the structure's symmetry forbids. Where it makes a site's atoms differ, the largest is given. An NQR line leaves out the hyperfine field of that order, which would split it.", "The remaining notes are on the crystal's structure and ground state.", "Without a U, r²SCAN can turn an insulating sulfide or selenide with moments into a metal, as r²SCAN did GaV₄S₈ in our tests, though most such metals had no gap in HSE06 either.", "r²SCAN can give a metal moments that are too large, or that the real one lacks, and can choose the wrong order."], "caution": "Some of these results are doubtful; see the notes after them.", "structure": {"cell": {"a": 7.084, "b": 7.119, "c": 10.049}, "sites": [["Cu", "4e", 0, 0.25, 0.6216], ["Mn", "4a", 0, 0, 0], ["As", "4c", 0.25, 0.25, 0.25], ["S", "8h", 0, -0.0005, 0.7629], ["S", "8i", 0.2336, 0.25, 0.0022]], "relaxed_in": "r²SCAN", "starting_structure": "a calculated one from the Alexandria database"}, "values": {"sites": {"Cu": {"Vzz_1e21_V_per_m2": 0.44, "asymmetry": 0.22, "Vzz_axis": "along b", "isotope": "63Cu", "quadrupole_coupling_size_MHz": 2.36, "highest_NQR_line_MHz": 1.19}, "Mn": {"Vzz_1e21_V_per_m2": -0.38, "asymmetry": 0.33, "isotope": "55Mn", "quadrupole_coupling_size_MHz": 3.06, "highest_NQR_line_MHz": 0.899}, "As": {"Vzz_1e21_V_per_m2": 1.84, "asymmetry": 0.29, "isotope": "75As", "quadrupole_coupling_size_MHz": 13.9, "highest_NQR_line_MHz": 7.03}, "S1": {"Vzz_1e21_V_per_m2": -2.61, "asymmetry": 0.9, "isotope": "33S", "quadrupole_coupling_size_MHz": 4.38, "highest_NQR_line_MHz": 2.47}, "S2": {"Vzz_1e21_V_per_m2": 3.9, "asymmetry": 0.14, "isotope": "33S", "quadrupole_coupling_size_MHz": 6.55, "highest_NQR_line_MHz": 3.29}}}, "ground_state": {"method": "r²SCAN", "program": "dft", "energy_above_hull_meV_per_atom": 58, "magnetic_order": "ferromagnetic"}, "notes_on_the_results": {"notes": ["By Löwdin's projections, Cu's d orbitals hold 9.69 electrons, and dxy + dx²−y² − (dxz + dyz)/2 − dz² is −0.02, with z along the axis of Vzz. These counts move charge from anions to cations, so they compare only between sites with like neighbours, and to about 0.03 electron. A positive imbalance makes Vzz more positive, but uneven p orbitals, which aren't counted, often outweigh it.", "At Mn, As, S1 and S2, a coarser mesh of k-points may change the gradient by up to a quarter, or by 0.04 × 10²¹ V/m² where it is small.", "Where the asymmetry is near 1, Vzz's sign and axis say little."]}, "run_times": {"this_property": ["r²SCAN single point with electric field gradients, 2 runs (14 atoms, spin-polarised): 32 s (7×7×7 k-mesh) and 2.1 min (9×9×9 k-mesh) on 16 vCPUs (AMD EPYC).", "r²SCAN single point (14 atoms, 7×7×7 k-mesh, spin-polarised): 46 s on 16 vCPUs (AMD EPYC).", "Together these used 54 vCPU-minutes."]}}